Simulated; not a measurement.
{"formula": "Sc2S3", "space_group": "R-3c", "property": "refractive index and optical absorption", "method": {"name": "r²SCAN by independent particles, moved to HSE06's gap, without excitons, local fields, phonons or spin–orbit coupling", "program": "dft", "known_error": "In our tests on 54 crystals with direct gaps over 1.2 eV, it missed the refractive index measured below the gap by 3% on average, while Abbe numbers were about a quarter too high, and absorption near the edge was often only half the measured."}, "notes": ["The onsets share the error of HSE06's gap. In our tests on 150 semiconductors to which it gave 1 to 4 eV, HSE06 missed the measured gap by 0.3 eV on average, and was up to about 1 eV too narrow in ionic ones.", "The remaining notes are on the crystal's structure and ground state.", "The gap in r²SCAN is typically 20 to 30% too narrow, by our tests."], "caution": "The crystal's structure or ground state is in some doubt; see the notes after the results.", "structure": {"cell": {"a": 6.452, "c": 17.621}, "sites": [["Sc", "12c", 0, 0, 0.1537], ["S", "18e", 0.3087, 0, 0.25]], "relaxed_in": "r²SCAN", "starting_structure": "a calculated one from the Alexandria database"}, "values": {"refractive_index_at_long_wavelengths": 2.62, "electronic_permittivity": 6.85, "refractive_index_at_589_nm": 2.86, "refractive_index_at_589_nm_by_polarisation": {"across c": 2.86, "along c": 2.87}, "birefringence_at_long_wavelengths": 0.002, "birefringence_at_589_nm": 0.015, "abbe_number": 7.4, "onset_of_direct_absorption_at_1_per_μm_eV": 2.85, "onset_above_band_gap_eV": 0.26, "onset_of_direct_absorption_at_10_per_μm_eV": 3.1, "direct_absorption_at_589_nm_per_μm": 0, "efficiency_of_an_ideal_solar_cell_0.5_μm_thick_by_direct_absorption_percent": 5.8}, "ground_state": {"method": "r²SCAN", "program": "dft", "energy_above_hull_meV_per_atom": 37, "magnetic_order": "none"}, "notes_on_the_results": {"notes": ["Every transition is moved up by 0.73 eV, which makes the least direct gap 2.80 eV, as in HSE06. The band gap in HSE06 is 2.59 eV, and without phonons nothing is absorbed between the two.", "The transition across r²SCAN's least direct gap, at Γ, is allowed: its Kane energy 2|p|²/m is 1.01 eV, as a mean over polarisations (0.00 across c and 3.0 along c).", "Some polarisation reaches 1 per μm at 2.81 eV, and at 2.92 eV all of them do, a spread of 0.11 eV. By axis, it is first reached at 2.92 eV across c and 2.81 eV along c.", "Up to 10 eV, the mean ε₂, smoothed, has peaks of 10 at 4.0 eV, 9.9 at 4.7 eV and 8.1 at 6.5 eV.", "Sunlight (AM1.5G) offers 5.2 mA/cm² above the band gap of 2.59 eV, of which a film 500 nm thick on a mirror, with no reflection at its front, absorbs 2.8 by direct transitions. With only the radiative loss of a perfect absorber with that gap, a film's efficiency would be 5.8%.", "The remaining notes are on the crystal's structure and ground state.", "The crystal lies 37 meV per atom above another structure of this formula, one from the Materials Project in space group Fddd."]}, "run_times": {"this_property": ["HSE06 single point with band energies (10 atoms, 50 k-points, bands at 5 k-points): 19 s on 16 vCPUs (AMD EPYC).", "r²SCAN single point with independent-particle optics, 2 runs (10 atoms, 108 k-points): 9 s (1 k-point for the optics, 37 empty bands) and 6.1 min (61 empty bands) on 4 vCPUs (AMD EPYC).", "Together these used 30 vCPU-minutes."]}}